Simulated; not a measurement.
{"formula": "Pr2(C2O4)3·6H2O", "space_group": "P2_1/c", "property": "effective masses", "method": {"name": "r²SCAN+rVV10 without spin–orbit coupling or phonons, as the bare bands' conductivity masses, averaged over each edge's carriers at 300 K", "program": "Our DFT code and BoltzTraP2 26.3.1"}, "notes": ["A carrier's mass is the harmonic mean over directions.", "The distance to the next band is the least at one k-point, among the states within 0.1 eV of the edge.", "A density-of-states mass gives the effective density of states at 300 K, and can lie under the conductivity mass where a band isn't parabolic.", "Real 4f levels, which are left out, can lie within the gap, and then take the place of a band edge.", "Values are capped at 50 mₑ. A heavier mass is only rough, and the interpolation's noise can make it far too light.", "Coordinates of k are in the reciprocal axes of the conventional cell.", "The remaining notes are on the crystal's structure and ground state.", "Pr is calculated as trivalent, with its 4f electrons held in the core, so their moment and levels are left out. Its PAW file is pslibrary's, regenerated with an added f projector that was set by agreement with VASP.", "Pr's filled 4f level can really lie above the anions' bands, and narrow the gap greatly.", "The gap in r²SCAN+rVV10 is usually too narrow, unless a real 4f level lies inside it."], "caution": "Some of these results are doubtful; see the notes after them.", "structure": {"cell": {"a": 9.855, "b": 8.006, "c": 10.101, "beta": 98.24}, "sites": [["Pr", "4e", 0.1856, 0.1027, 0.4397], ["H", "4e", 0.1328, 0.7258, 0.4769], ["H", "4e", 0.2555, 0.0792, 0.103], ["H", "4e", 0.2663, 0.7238, 0.4025], ["H", "4e", 0.3761, 0.5088, 0.4229], ["H", "4e", 0.406, 0.1398, 0.097], ["H", "4e", 0.3885, 0.5669, 0.2781], ["C", "4e", 0.023, 0.5828, 0.6657], ["C", "4e", 0.0835, 0.0888, 0.736], ["C", "4e", 0.4928, 0.522, 0.0735], ["O", "4e", 0.0047, 0.1699, 0.9381], ["O", "4e", 0.0557, 0.0081, 0.6277], ["O", "4e", 0.1273, 0.4949, 0.698], ["O", "4e", 0.1879, 0.175, 0.7663], ["O", "4e", 0.185, 0.7113, 0.918], ["O", "4e", 0.3137, 0.1356, 0.0455], ["O", "4e", 0.3762, -0.0036, 0.6077], ["O", "4e", 0.4034, 0.604, 0.3719], ["O", "4e", 0.4025, 0.0724, 0.3526]], "relaxed_in": "r²SCAN+rVV10", "starting_structure": "a measured one from the Crystallography Open Database"}, "values": {"electron_mass_mₑ": 6.8, "electron_masses_by_direction_mₑ": {"along b": 2.4, "at 4° from c": 49, "at 4° from the normal to the bc plane": "over 50"}, "electron_density_of_states_mass_mₑ": 12, "effective_density_of_conduction_states_at_300_K_per_cm3": 1e+21, "conduction_bottom_at": "zone-boundary point k = (0.5, 0, 0)", "distance_to_the_next_conduction_band_eV": 0.0, "hole_mass_mₑ": 23, "hole_masses_by_direction_mₑ": {"at 8° from [101]": 14, "at 7° from [10−1]": 33, "along b": 41}, "hole_density_of_states_mass_mₑ": 15, "effective_density_of_valence_states_at_300_K_per_cm3": 1.4e+21, "valence_top_at": "zone-boundary point k = (0.5, 0, 0)", "distance_to_the_next_valence_band_eV": 0.0}, "ground_state": {"method": "r²SCAN+rVV10", "program": "our DFT code", "energy_above_hull_meV_per_atom": 29, "magnetic_order_without_4f_moments": "none"}, "notes_on_the_results": {"notes": ["Electrons, whose edge lies at the zone-boundary point k = (0.5, 0, 0): 2.40 mₑ along b, 48.6 at 4° from c and 190 at 4° from the normal to the bc plane, with a harmonic mean of 6.79. Their density-of-states mass, with all bands and valleys, is 11.8 mₑ. At the edge's own wavevector, the next band lies 0.02 eV higher. Among the states within 0.1 eV of the edge, that vertical distance falls to zero."], "on_the_method": {"known_error": "We have no test on bands as narrow as its electrons' and holes', whose masses depend strongly on the functional, and whose real carriers often hop as small polarons."}}, "run_times": {"this_property": ["Our DFT code, r²SCAN+rVV10 single point with band energies, 6 runs (76 atoms, 18 k-points): from 13 s (bands at 2 k-points) to 2.0 min (bands at 320 k-points) on 16 vCPUs (AMD EPYC), summing to 6.3 min.", "BoltzTraP2, band interpolation and Boltzmann transport (76 atoms, 12 bands, 413 irreducible k-points): 5 s on 4 vCPUs (AMD EPYC).", "Together these used 1.7 vCPU-hours."]}}